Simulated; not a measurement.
{"formula": "Sr3PdIn3Ge2", "space_group": "P-62m", "property": "Bader charges", "method": {"name": "r²SCAN, with Bader's analysis of the density", "program": "our DFT code", "known_error": "In our tests on over 100 crystals, our DFT code's and VASP's mean charges of an element differed by 0.01 e in the median, and by about 0.3 e at most, in perchlorates, where our DFT code's match a calculation with all the electrons."}, "notes": ["A Bader charge is not an oxidation state: in a salt it's usually smaller, and in an alloy it also counts how the atoms share the space.", "Our own script averages the atoms' charges, and gives any maximum of the density on a bond between two like atoms of a non-metal or metalloid to those atoms.", "Electrons between the atoms, as in an electride, count as an atom's unless the density has a maximum there."], "structure": {"cell": {"a": 7.551, "c": 4.66}, "sites": [["Sr", "3f", 0.4171, 0, 0], ["Pd", "1a", 0, 0, 0], ["In", "3g", 0.7619, 0, 0.5], ["Ge", "2d", "1/3", "2/3", 0.5]], "relaxed_in": "r²SCAN", "starting_structure": "a calculated one from the Alexandria database"}, "values": {"mean_charges_e": {"Sr": 1.33, "Pd": -1.09, "In": -0.07, "Ge": -1.34}, "mean_basin_volumes_Å3": {"Sr": 19.5, "Pd": 26.4, "In": 26.7, "Ge": 32.6}}, "ground_state": {"method": "r²SCAN", "program": "our DFT code", "energy_above_hull_meV_per_atom": 33, "magnetic_order": "none"}, "run_times": {"this_property": ["Our DFT code, r²SCAN single point with Bader charges (9 atoms, 539 k-points): 30 s on 4 vCPUs (AMD EPYC)."]}}